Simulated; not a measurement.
{"formula": "C4H6CoO6", "space_group": "P2_1/c", "property": "band gap", "method": {"name": "HSE06, without phonons or spin–orbit coupling", "program": "dft", "known_error": "In our tests on 44 magnetic insulators of 3d metals, HSE06 missed the measured gap, mostly an edge of absorption, by 0.7 eV on average, and was usually too wide."}, "notes": ["Excitations within a partly filled d shell can absorb light far below this gap.", "Coordinates of k are in the reciprocal axes of the conventional cell.", "The remaining notes are on the crystal's structure and ground state.", "r²SCAN+U+rVV10 can choose the wrong magnetic order, or give one to a crystal that really has none."], "caution": "The crystal's structure or ground state is in some doubt; see the notes after the results.", "structure": {"cell": {"a": 5.045, "b": 6.822, "c": 9.13, "beta": 109.6}, "sites": [["Co", "2a", 0, 0, 0], ["H", "4e", 0.2199, -0.0061, 0.4122], ["H", "4e", 0.3447, 0.1882, 0.3231], ["H", "4e", 0.473, 0.2032, 0.0675], ["C", "4e", 0.0966, 0.6957, 0.2144], ["C", "4e", 0.203, 0.1512, 0.3871], ["O", "4e", 0.1959, 0.6125, 0.3453], ["O", "4e", 0.2386, 0.6855, 0.6655], ["O", "4e", 0.2709, 0.2401, 0.0282]], "relaxed_in": "r²SCAN+U+rVV10 (U = 2.3 eV on Co)", "starting_structure": "a measured one from the Crystallography Open Database"}, "values": {"band_gap_eV": 4.76, "gap_type": "indirect, but nearly direct", "valence_top_at": "zone-boundary point k = (0.5, 0.5, −0.5)", "conduction_bottom_at": "zone-boundary point k = (0.5, 0.5, 0)", "least_direct_gap_eV": 4.79, "least_direct_gap_at": "zone-boundary point k = (0.5, 0, 0)", "sizes_of_the_largest_moments_within_atomic_spheres_μB": {"Co": 2.62}}, "ground_state": {"method": "r²SCAN+U+rVV10", "program": "dft", "energy_above_hull_meV_per_atom": 152, "band_gap_eV": 3.62, "magnetic_order": "antiferromagnetic"}, "notes_on_the_results": {"notes": ["The remaining notes are on the crystal's structure and ground state.", "The crystal's relaxation moved far from the starting structure.", "Its volume ends 13% smaller and its cell's b ends 13% shorter than in the measured structure from which it began. The calculation leaves out thermal and zero-point expansion."]}, "run_times": {"this_property": ["HSE06 single point with band energies (34 atoms, 24 k-points, bands at 5 k-points, spin-polarised): 75 s on 16 vCPUs (AMD EPYC)."]}}